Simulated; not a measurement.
{"formula": "La3CuGeSe7", "space_group": "P6_3", "property": "relaxed structure and ground state", "method": {"name": "PBE", "program": "dft", "in_general": "The crystal is relaxed with density functional theory in a plane-wave PAW code, using PBE, a GGA functional, with spin. DFT starts from a learned potential's guess (PET-MAD or PET-OMat) where that lies near the starting structure, and from the starting structure too where the guess goes far. A few collinear magnetic orders are tried wherever a moment survives, and the relaxation keeps the starting symmetry unless such an order lowers it. All this is at 0 K, for perfectly ordered crystals, without zero-point energy, spin–orbit coupling, a Hubbard U or long-range dispersion forces."}, "values": {"volume_Å3_per_atom": 26.17, "density_g_per_cm3": 5.85, "formation_energy_eV_per_atom": -1.416, "band_gap_eV": 1.19, "least_direct_gap_eV": 1.23, "magnetic_order": "none"}, "structure": {"cell": {"a": 10.805, "c": 6.211}, "sites": [["La", "6c", 0.1285, 0.3549, 0], ["Cu", "2a", 0, 0, 0.0271], ["Ge", "2b", "1/3", "2/3", 0.415], ["Se", "2b", "1/3", "2/3", 0.7948], ["Se", "6c", 0.0915, 0.2524, 0.5166], ["Se", "6c", 0.1009, 0.5815, 0.2598]], "relaxed_in": "PBE", "starting_structure": "a measured one from the Crystallography Open Database", "before_relaxation": {"space_group": "P6_3", "cell": {"a": 10.725, "c": 6.133}, "sites": [["La", "6c", 0.1296, 0.3563, 0], ["Cu", "2a", 0, 0, 0.0308], ["Ge", "2b", "1/3", "2/3", 0.4151], ["Se", "2b", "1/3", "2/3", 0.794], ["Se", "6c", 0.0925, 0.2543, 0.5158], ["Se", "6c", 0.1014, 0.5807, 0.2646]]}}, "measured": ["Measured at an unlisted temperature: a = 10.725 Å and c = 6.133 Å (Journal of Alloys and Compounds 335, 5, 2002; COD 1531982). The relaxed volume is 2.8% larger. In the measured cell, the relaxed fractional coordinates put every atom within 0.03 Å of its measured place."], "notes_on_the_results": {"notes": ["Relaxed La₃CuGeSe₇: space group P6_3, 24 atoms in the primitive cell, 26.17 Å³ per atom, 5.85 g/cm³", "Neighbours: La has 8 Se at 3.00 to 3.35 Å and 1 Cu at 3.37 Å. Cu has 3 Se at 2.39 Å, 2 Cu at 3.11 Å and 3 La at 3.37 Å [CuSe₃ trigonal plane]. Ge has 4 Se (1 at 2.36 and 3 at 2.40 Å) [GeSe₄ tetrahedron, angles 105 to 114°]. Se1 has 1 Ge at 2.36 Å and 3 La at 3.23 Å. Se2 has 1 Cu at 2.39 Å and 4 La (2 at 3.00, 1 at 3.16 and 1 at 3.35 Å). Se3 has 1 Ge at 2.40 Å and 3 La (1 at 3.07, 1 at 3.16 and 1 at 3.25 Å). The shortest La–Ge distance is 3.93 Å.", "Formation energy: −1.416 eV per atom, from double hcp La (space group P6_3/mmc), fcc Cu (space group Fm-3m), Ge (space group Fd-3m) and trigonal Se (space group P3_121).", "Magnetism: no moments survive from a start with parallel spins.", "Band gap (PBE): 1.19 eV, indirect, from a point near k = (0, 0, 0.1) to a point near k = (0, 0, 0.35). At their nearest, the two edges' k-points lie 0.26 Å⁻¹ apart. The least direct gap is 1.23 eV, at a point near k = (0, 0, 0.32). Here k is in the reciprocal axes of the conventional cell."]}, "run_times": {"this_calculation": ["The learned potential PET-MAD, first guess at the structure, which DFT may not use (24 atoms): 16 s on 4 vCPUs (Intel Xeon).", "PBE single point, 2 runs (24 atoms): 93 s (96 k-points) and 1.9 min (36 k-points, spin-polarised) on 4 vCPUs (Intel Xeon).", "PBE relaxation (24 atoms, 36 k-points, 6 steps): 23 s on 16 vCPUs (AMD EPYC).", "PBE single point with band energies (24 atoms, 36 k-points, bands at 38 k-points): 24 s on 16 vCPUs (AMD EPYC).", "PBE single point with band energies (24 atoms, 36 k-points, bands at 18 k-points): 1.7 min on 4 vCPUs (Intel Xeon).", "Together these used 34 vCPU-minutes."]}}